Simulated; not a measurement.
{"formula": "Ba2ZnGe2", "space_group": "C2/m", "property": "electric field gradients and quadrupole couplings", "method": {"name": "r²SCAN", "program": "dft", "known_error": "In our tests on 74 crystals, 83 quadrupole couplings of various elements lay typically 10% from the measured ones, and within 25% four times in five, though small ones can be far off."}, "notes": ["The gradients are for atoms at rest. Vzz is the tensor's principal value of largest size. A coupling is the size of eQVzz/h, for the isotope's tabulated quadrupole moment Q (Stone, IAEA, INDC(NDS)-0833, 2021). A site's number counts its element's sites in the structure's order."], "caution": "Some of these results are doubtful; see the notes after them.", "structure": {"cell": {"a": 12.279, "b": 4.629, "c": 11.536, "beta": 115.11}, "sites": [["Ba", "4i", 0.1092, 0, 0.4105], ["Ba", "4i", 0.2854, 0, 0.8485], ["Zn", "4i", 0.4474, 0, 0.1858], ["Ge", "4i", 0.0379, 0, 0.9136], ["Ge", "4i", 0.4019, 0, 0.3871]], "relaxed_in": "r²SCAN", "starting_structure": "a calculated one from the Alexandria database"}, "values": {"sites": {"Ba1": {"Vzz_1e21_V_per_m2": -9.93, "asymmetry": 0.1, "isotope": "137Ba", "quadrupole_coupling_size_MHz": 56.6, "highest_NQR_line_MHz": 28.4}, "Ba2": {"Vzz_1e21_V_per_m2": -4.92, "asymmetry": 0.03, "isotope": "137Ba", "quadrupole_coupling_size_MHz": 28.1, "highest_NQR_line_MHz": 14.1}, "Zn": {"Vzz_1e21_V_per_m2": 8.3, "asymmetry": 0.11, "Vzz_axis": "at 86° to its shortest bond (to Ge)", "isotope": "67Zn", "quadrupole_coupling_size_MHz": 24.5, "highest_NQR_line_MHz": 7.33}, "Ge1": {"Vzz_1e21_V_per_m2": -7.06, "asymmetry": 0.36, "isotope": "73Ge", "quadrupole_coupling_size_MHz": 33.4, "highest_NQR_line_MHz": 5.51}, "Ge2": {"Vzz_1e21_V_per_m2": 12.0, "asymmetry": 0.63, "isotope": "73Ge", "quadrupole_coupling_size_MHz": 56.8, "highest_NQR_line_MHz": 9.15}}}, "ground_state": {"method": "r²SCAN", "program": "dft", "energy_above_hull_meV_per_atom": 75, "magnetic_order": "none"}, "notes_on_the_results": {"notes": ["At Ba1, Ba2, Ge1 and Ge2, a coarser mesh of k-points may change the gradient by up to a quarter, or by 0.04 × 10²¹ V/m² where it is small."]}, "run_times": {"this_property": ["r²SCAN single point with electric field gradients, 2 runs (10 atoms): 28 s (675 k-points) and 35 s (1,512 k-points) on 16 vCPUs (AMD EPYC)."]}}